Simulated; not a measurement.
{"fragment": "N2", "formula": "N2", "covered_by": "O*, 10 in the cell, or 9.9 a nm²", "face": "Rh(111)", "about": "Part of a network of reactions for the thermal atomic layer deposition of Rh on itself. The slab was cut from the crystal at rev-vdW-DF2's lattice (a = 3.811 Å), and is 6.6 Å thick, with its lowest 50% of atoms held. In rev-vdW-DF2's tests of this slab with Cl, CO and an adatom, a finer k-mesh than the energies' moved an energy of adsorption by up to 0.01 eV (0.6%), a wider cell (where the site was the same) by 0.04 eV (2.1%), and more held layers by 0.06 eV (3.0%), where the percentages are of those energies' mean size. The clean slab has no moment in rev-vdW-DF2, but r²SCAN+rVV10 has a magnetic state that is 3 meV an atom lower, which isn't used.", "method": "Plane-wave PAW DFT in our DFT code. rev-vdW-DF2 made the structures and vibrations, from starts that learned potentials proposed, and r²SCAN+rVV10, optB88-vdW and RPBE are single points on those structures. optB88-vdW is close kin to rev-vdW-DF2, so their agreement shows little. RPBE has no dispersion, so it binds large fragments too weakly, to the slab and to each other. A star marks what is adsorbed. Energies are electronic, with no zero-point energy unless they say so. PET-MAD ran with D3 dispersion. The slab is Rh64, with its lowest 32 atoms held, in a cell of 1.01 nm² by 22.5 Å, with a dipole correction. Its k-mesh is 2×2 shifted for structures and 3×3 shifted for energies, which are extrapolated from a Gaussian smearing of 0.2 eV. Each energy had a search for lower electronic states. rev-vdW-DF2's also tested for a magnet, and the other methods have spin only where it found one. In a bond or a structure the slab's atoms are marked (s) and the layer's (l), and z is from the slab's highest atom under the layer alone. Atoms count as bonded within 1.22 times the sum of their covalent radii plus 0.1 Å, and hollows of different stacking aren't told apart. Wavenumbers are with the slab held still, so by the reduced mass the stretch of a bond to one of its atoms is too low, by up to about half where that atom is much the lighter. The layer is held still too, so the stretch of a heavy atom's bond to one of its light atoms can be several times too low. The layer's copies are spectators, and whatever the equation names is added to them. Every structure has that same count, which stay whole on the slab but are arranged anew, and its energy is taken against the layer alone, as its own search arranged it, which needn't be the lowest way. What is added can squeeze the spectators into the rest of a small cell, which can cost more than on a wide face at this coverage. Only a metal atom that is added, bare or in a complex, may bond to spectators, and not if one of its ligands is their like. Any other bond to one counts as another species, and so as another step. Whether such a layer would form, or last at a process's temperature, isn't tested here.", "the_layer_alone_in_rev-vdW-DF2": {"copies_by_their_bonds": {"O to 3 Rh": 10}}, "known_errors": ["Against 9 binding energies of H, O and small molecules on Ru, Rh and Ir, derived from measurements, the mean absolute error was 0.33 eV (29% of the mean size) in rev-vdW-DF2, 0.49 (43%) in r²SCAN+rVV10, 0.33 (29%) in optB88-vdW and 0.29 (25%) in RPBE. In rev-vdW-DF2, all of them were too strong. RPBE's error is mostly that of NH₃ and two alkanes, which it binds too weakly or not at all. In rev-vdW-DF2, 7 differences between them of over 0.2 eV (0.61 on average) were 25% off, and 100% had the right sign. So rev-vdW-DF2 missed our pass mark (0.2 eV and 25%, with differences under 50% off and 85% right in sign). Trends between faces are barely tested. No measured case had a halogen, a precursor or a large ligand, or was on Mo or a compound.", "That check is of clean faces. Among spectators only two values were checked, water's binding among O on Ru and CO's barrier to burning among O on Rh (with 0.44 of a layer, against the measured 0.5), and the mean absolute error was 0.18 eV (20% of the mean size) in rev-vdW-DF2, 0.33 (37%) in r²SCAN+rVV10, 0.18 (21%) in optB88-vdW and 0.27 (30%) in RPBE. These are too few for a pass.", "A lower arrangement may exist. A fragment that is no step's reactant has seldom had such a start.", "Of 161 random states and tops on covered faces, a search twice as long from another seed found one lower by over 0.1 eV for 29 (18%), by 1.12 eV at most, and only a higher one for 25. It found one for 1 of the 2 that had none.", "In 14 random cases with no spin in the narrower cells, VASP's r²SCAN+rVV10 gave the saddles' heights over their two ends within 0.008 eV of this program's on average (1.0% of their mean size), and 0.04 eV at worst."], "search": "The learned potential PET-MAD relaxed 56 starts, and then 48 changes to the lowest. Some were set aside, as two spectators came within bonding distance (1 start). Another learned potential relaxed the lowest again. DFT relaxed 5 of the proposed structures.", "reaction": "N2(g) → N2*", "its_energy_eV": {"covered": {"rev-vdW-DF2": -0.13, "r²SCAN+rVV10": -0.17, "optB88-vdW": -0.19, "RPBE": 0.06, "range": "0.25 eV, 182% of their mean size (0.06 eV without RPBE)", "signs": "differ, but only by RPBE's"}, "clean": {"rev-vdW-DF2": -0.64, "r²SCAN+rVV10": -0.76, "optB88-vdW": -0.63, "RPBE": -0.21}}, "rise_from_the_clean_face_eV": {"rev-vdW-DF2": 0.5, "r²SCAN+rVV10": 0.59, "optB88-vdW": 0.44, "RPBE": 0.27, "range": "0.32 eV, 71% of their mean size (0.15 eV without RPBE)", "signs": "agree"}, "in_rev-vdW-DF2": {"bonded": "it lies clear of the slab", "bonded_on_the_clean_face": "N to 1 Rh", "bonds_to_the_slab_Å": "none, and the nearest contact is 3.61 Å", "own_bonds_Å": {"N1–N2": 1.1}, "bader_charge_e": -0.0, "bader_charges_e": {"N1": 0.01, "N2": -0.02}, "work_function_eV": {"the_layer_alone": 6.58, "with_it": 6.55}, "wavenumbers_cm-1": "16i 19 32 55 65 2350", "to_the_nearest_spectators_Å": ["N2–O(l) 3.34", "N2–O(l) 3.36", "N2–O(l) 3.44"], "structure_Å": "N1 0.00 0.00 4.11; N2 -0.17 -0.68 3.26; O(l) -1.64 1.46 1.15; O(l) 1.21 1.52 1.12; O(l) 2.53 -0.76 1.12"}, "notes": ["N2* is bound differently on the clean face (N to 1 Rh), so the two faces' values are of unlike states."], "run_times": ["a search for a fragment's layers with the learned potential PET-MAD (84 atoms): 712 s on 16 vCPUs (AMD EPYC).", "anneals by molecular dynamics, and relaxations with a learned potential, and not DFT (74 atoms): 93 s on one shared H100.", "relaxations with a learned potential, and not DFT, 2 runs (74 to 76 atoms): 1 to 2 s each on one shared H100.", "rev-vdW-DF2 relaxation of a slab in our DFT code, 9 runs (74 to 76 atoms): 32 to 208 s each on 16 vCPUs (AMD EPYC).", "rev-vdW-DF2 single point on a slab in our DFT code, with a search for lower electronic states, 4 runs (74 to 76 atoms): 22 to 623 s each on 16 vCPUs (AMD EPYC, Intel Xeon).", "a search for a fragment's poses with the learned potential PET-MAD (66 atoms): 75 s on 16 vCPUs (AMD EPYC).", "a search for a fragment's poses among spectators with the learned potential PET-MAD (76 atoms): 173 s on 16 vCPUs (AMD EPYC).", "r²SCAN+rVV10 single point on a slab in our DFT code, with a search for lower electronic states, 2 runs (74 to 76 atoms): 106 to 221 s each on 16 vCPUs (AMD EPYC).", "optB88-vdW single point on a slab in our DFT code, with a search for lower electronic states, 2 runs (74 to 76 atoms): 52 to 74 s each on 16 vCPUs (AMD EPYC, Intel Xeon).", "RPBE single point on a slab in our DFT code, with a search for lower electronic states, 2 runs (74 to 76 atoms): 33 to 35 s each on 16 vCPUs (AMD EPYC).", "rev-vdW-DF2 force constants of an adsorbate by finite differences in our DFT code (76 atoms): 405 s on 16 vCPUs (Intel Xeon)."]}